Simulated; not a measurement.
{"formula": "TiBiSb", "space_group": "Fmmm", "property": "orbital make-up of the electronic states", "method": {"name": "r²SCAN, with Löwdin's projections of the states", "program": "our DFT code", "known_error": "In our tests on 61 crystals, our DFT code and VASP agreed within 0.05 eV on a centre and 1 point on a share nine times in ten, but another choice of orbitals often changes a share by 10 to 60% of itself, and typically moves a centre by 0.1 eV, or by 0.3 for an early metal's d and 0.7 for a metal's p."}, "notes": ["Our DFT code projects the states on free atoms' orbitals, made orthogonal by Löwdin's method, and our own script averages over energy, so counts and shares are approximate.", "A shell's centre is the mean energy of the middle 80% of its filled states, over all its element's atoms, and its marks are the means around their 10% and 90% points. Its count includes its share of the bonds, so a formally empty shell has one too.", "Energies are from the Fermi level, and states are counted down to −17 eV. A shell may have gaps between its marks, so its centre is a mean and needn't be a level. Weight in a distant band can pull a mark far out, and the centre too.", "Densities of states are of both spins, and are converged to about 5%, except beside narrow peaks and in dips. Those at the Fermi level are averaged over about 0.1 eV, so beside a steep edge they take in its tail.", "The rest of the states lies in shells that aren't named, such as most elements' outer s, or in no orbital, as between the atoms. Most metals' empty p shells aren't projected on, so their neighbours' counts and shares take in part of that weight.", "These states are calculated without spin–orbit coupling, which would split Bi 6p and Sb 5p."], "values": {"filled_shells": {"Ti 3d": {"electrons_per_atom": 3.0, "centre_eV": -1.65, "lower_mark_eV": -4.9, "upper_mark_eV": -0.5}, "Bi 6s": {"electrons_per_atom": 1.8, "centre_eV": -11.32, "lower_mark_eV": -13.1, "upper_mark_eV": -7.3}, "Bi 6p": {"electrons_per_atom": 3.3, "centre_eV": -3.24, "lower_mark_eV": -7.3, "upper_mark_eV": -1.0}, "Sb 5s": {"electrons_per_atom": 1.7, "centre_eV": -9.55, "lower_mark_eV": -11.3, "upper_mark_eV": -5.5}, "Sb 5p": {"electrons_per_atom": 3.5, "centre_eV": -3.23, "lower_mark_eV": -6.6, "upper_mark_eV": -1.0}}, "states_at_the_fermi_level_per_eV_per_atom": 0.29, "mean_states_per_eV_per_atom_in_ranges_from_the_fermi_level": {"−1.5 to 0 eV": 0.65, "−0.3 to 0 eV": 0.23, "0 to 0.3 eV": 0.54, "0 to 1.5 eV": 0.87}, "shares_at_the_fermi_level_percent": {"Ti 3d": 59, "Sb 5p": 20, "Bi 6p": 15, "Bi 6s": 1, "Sb 5s": 1, "the rest": 4}, "states_at_the_fermi_level_per_eV_per_atom_of_its_element": {"Ti 3d": 0.52, "Bi 6s": 0.008, "Bi 6p": 0.13, "Sb 5s": 0.005, "Sb 5p": 0.18}}, "structure": {"cell": {"a": 5.86, "b": 9.566, "c": 9.825}, "sites": [["Ti", "8f", 0.25, 0.25, 0.25], ["Bi", "8h", 0, 0.1568, 0], ["Sb", "8i", 0, 0, 0.3478]], "relaxed_in": "r²SCAN", "starting_structure": "a calculated one from the Open Quantum Materials Database"}, "ground_state": {"method": "r²SCAN", "program": "our DFT code", "energy_above_hull_meV_per_atom": 103, "magnetic_order": "none"}, "notes_on_the_results": {"notes": ["Within 1.5 eV of the Fermi level the density of states, per eV and atom and averaged over about 0.1 eV, is highest (1.26) at +1.30 eV. Within 1.5 eV of the Fermi level it is lowest (0.21) at −0.15 eV."]}, "run_times": {"this_property": ["Our DFT code, r²SCAN single point with density of states (6 atoms, 8×8×8 k-mesh, 15×15×15 k-mesh for the density of states): 22 s on 16 vCPUs (Intel Xeon)."]}}